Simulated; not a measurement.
{"formula": "TaON", "space_group": "C2/m", "property": "point defect", "of": {"defect": "N on O's site", "site": ["O", "4i", 0.3649, 0, 0.7892]}, "method": {"name": "DD-RSH-CAM supercell at one k-point, with the atoms held where r²SCAN left them after a search in PBEsol, and corrected for its size", "program": "VASP 6.6.1, with our DFT code for the band gap and the permittivities, and pydefect 0.10.1 for the correction", "known_error": "This sort of defect wasn't checked systematically, but donors' levels deeper than 0.1 eV were 0.4 eV from measured ones on average, and anion vacancies' 0.2 eV."}, "notes": ["Only the nearest neighbours are listed, so longer bonds may be left out.", "The remaining notes are on the crystal's structure and ground state.", "A real form can lie above another if it is made at high pressure or temperature. DFT can also misrank two forms, as r²SCAN puts rutile above anatase, and hcp Co above bcc.", "The gap in r²SCAN is typically 20 to 30% too narrow, by our tests."], "caution": "Some of these results are doubtful; see the notes after them.", "values": {"host_band_gap_eV": 3.86, "stable_charges": null, "transition_levels": [{"charges": "+3/+2", "above_valence_band_eV": 0.74, "below_conduction_band_eV": 3.12}, {"charges": "+2/-1", "above_valence_band_eV": null, "below_conduction_band_eV": null}]}, "structure": {"cell": {"a": 13.063, "b": 3.857, "c": 6.722, "beta": 107.68}, "sites": [["Ta", "4i", 0.1023, 0, 0.2078], ["Ta", "4i", 0.1885, 0, 0.8049], ["O", "4i", 0.1403, 0, 0.5065], ["O", "4i", 0.3649, 0, 0.7892], ["N", "4i", 0.0543, 0, 0.863], ["N", "4i", 0.2586, 0, 0.1476]], "relaxed_in": "r²SCAN", "starting_structure": "a measured one from the Crystallography Open Database"}, "ground_state": {"method": "r²SCAN", "program": "our DFT code", "energy_above_hull_meV_per_atom": 42, "magnetic_order": "none"}, "notes_on_the_results": {"notes": ["Charges from +3 to −1 were calculated, in a supercell of 72 atoms whose images lie 9.7 Å apart. There, at one mean-value k-point, away from Γ, VASP relaxed 16 defect structures with PBEsol, and then, with r²SCAN, the best at each charge that the defect held. A relaxation stops, often at its first step in the second functional, once it is predicted to gain under 4 meV more in the first or 8 meV in the second, and that gain is counted. One that runs out of steps may have up to 50 meV left. The size correction (after Kumagai and Oba) uses a static permittivity of 31 to 41 by axis. Of two sites it is on the one that is lowest at a charge of −1, by 0.45 eV in PBEsol. Its other charges were started only there, and on another site its levels may differ.", "VASP then ran DD-RSH-CAM on five of the defect's structures and on the perfect cell, with the atoms held. Those are the states that were stable in r²SCAN or might become so, and the hybrid hasn't tested any other charge. The valence-band top is the perfect cell's highest level, moved by r²SCAN's step from its k-point to the true top, and the gap of 3.9 eV is DD-RSH-CAM's by our DFT code. These values leave out spin–orbit coupling, which hardly changes the ground state's gap. DD-RSH-CAM's share of exact exchange falls from 100% at short range to 15% at long range, which is the inverse of the crystal's electronic permittivity, and is half way between at 0.4 Å. Where a band edge is made of d levels whose shell isn't full, DD-RSH-CAM's gap can be far too wide: by 1 to 3 eV in the monoxides from MnO to NiO (Liu et al., 2020, J. Phys.: Condens. Matter 32, 015502). In our tests it is 0.7 eV too wide in TiO₂, whose shell is empty, and in LiCoO₂, whose cobalt has no moment, it is 6.5 eV where HSE06 gives 4.2.", "The study in r²SCAN has these doubts. The closed shell at a charge of +1 came out unstable beside a stable open one, from whose structure it wasn't started. So a lower form or spin of it may have been missed, and its energy and levels aren't settled. The hybrid ran only on its structures, so a level beside a charge of +1 isn't settled here either.", "As the Fermi level rises through the gap, the defect's charge seems to go from +3 to +2, then −1. (+3/+2) lies 0.74 eV above the valence-band top and 3.12 eV below the conduction-band bottom. (+2/−1) isn't settled, and came out 1.20 eV above the valence-band top and 2.67 eV below the conduction-band bottom. It takes more than one electron at once (negative U), and there the charge +1 lies 0.65 eV higher and 0 lies 0.01 eV higher.", "Counting from the valence-band top, the study from r²SCAN's energies, in HSE06's gap of 3.4 eV, has (+3/+2) at 0.56 eV; (+2/−1) at 0.71 eV. That puts (+3/+2) 2.82 eV and (+2/−1) 2.67 eV below HSE06's conduction-band bottom. Not all of that study's levels are settled.", "At a charge of −1, it has 3 Ta at 1.93 to 2.20 Å, where O had 3 Ta at 1.97 to 2.34 Å. At a charge of +2, with one unpaired electron and 81% of the atoms' spin on one N and one O, it has 1 O at 1.34 Å and 2 Ta at 2.07 to 2.15 Å, where O had 3 Ta at 1.97 to 2.34 Å (of which 1 Ta is now 2.65 Å away), and lies 0.4 Å off the site, and one O atom has moved 1.2 Å towards the defect's site. At a charge of +3, it has 1 O at 1.26 Å and 1 Ta at 2.10 Å, where O had 3 Ta at 1.97 to 2.34 Å (of which 2 Ta are now 2.20 to 2.90 Å away), and lies 0.5 Å off the site, and one O atom has moved 1.3 Å towards the defect's site.", "At a charge of +3, DD-RSH-CAM leaves a force of 2.5 eV/Å, net of any in the perfect cell, on an atom, so that state might gain up to some tenths of an eV by relaxing.", "The remaining notes are on the crystal's structure and ground state.", "The crystal lies 42 meV per atom above another structure of this formula, a measured one (COD 1525454) in space group P2_1/c."]}, "run_times": {"this_property": ["Our DFT code, r²SCAN DFPT permittivity and Born charges with their ground state (12 atoms, 96 k-points, further k-points of its own for the field's response): 14 s on 16 vCPUs (AMD EPYC).", "Our DFT code, RPA@r²SCAN dielectric matrix at one q-point with its ground state (12 atoms, 4 k-points, 673 empty bands, 150 eV screening cutoff): 12 s on 16 vCPUs (AMD EPYC).", "Our DFT code, DD-RSH-CAM single point (12 atoms, 72 k-points): 47 s on 16 vCPUs (AMD EPYC).", "Our DFT code, DD-RSH-CAM's screened stand-in single point with band energies (12 atoms, 72 k-points, bands at 7 k-points): 1.8 min on 16 vCPUs (AMD EPYC).", "Our DFT code, r²SCAN single point (12 atoms, 72 k-points): 8 s on 4 vCPUs (AMD EPYC).", "Our DFT code, HSE06 single point with band energies (12 atoms, 72 k-points, bands at 7 k-points): 78 s on 16 vCPUs (AMD EPYC).", "Our DFT code, r²SCAN single point with band energies (12 atoms, 135 k-points, bands at 4 k-points): 10 s on 4 vCPUs (AMD EPYC).", "Our DFT code, r²SCAN DFPT Γ-point phonons, permittivity and Born charges with their ground state (12 atoms, 96 k-points, further k-points of its own for the field's response): 35 s on 16 vCPUs (AMD EPYC).", "pydefect, finite-size charge corrections, 27 runs: 2 to 4 s each on 4 vCPUs, summing to 78 s.", "Its runs, timed or not, include those on the perfect crystal, and the semilocal search for the defect's structures."]}}